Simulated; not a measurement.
{"formula": "ZnIn2S4", "space_group": "P-3m1", "property": "refractive index and optical absorption", "method": {"name": "r²SCAN+rVV10 by independent particles, moved to HSE06's gap, without excitons, local fields, phonons or spin–orbit coupling", "program": "dft", "known_error": "In our tests on 54 crystals with direct gaps over 1.2 eV, it missed the refractive index measured below the gap by 3% on average, while Abbe numbers were about a quarter too high, and absorption near the edge was often only half the measured."}, "notes": ["Local fields would lower the index and the absorption most for light polarised perpendicular to its layers. In our tests on four layered semiconductors, that index less the one within the layers was 0.2 to 0.6 too high, so a large birefringence may be half the real one, and a small one many times too small or of the wrong sign.", "The onsets share the error of HSE06's gap. In our tests on 150 semiconductors to which it gave 1 to 4 eV, HSE06 missed the measured gap by 0.3 eV on average, and was up to about 1 eV too narrow in ionic ones."], "caution": "Some of these results are doubtful; see the notes after them.", "structure": {"cell": {"a": 3.883, "c": 24.777}, "sites": [["Zn", "2d", "1/3", "2/3", 0.0421], ["In", "2c", 0, 0, 0.2316], ["In", "2d", "1/3", "2/3", 0.6068], ["S", "2d", "1/3", "2/3", 0.1836], ["S", "2d", "1/3", "2/3", 0.4388], ["S", "2d", "1/3", "2/3", 0.703], ["S", "2d", "1/3", "2/3", 0.9384]], "relaxed_in": "r²SCAN+rVV10", "starting_structure": "a calculated one from the Materials Project"}, "values": {"refractive_index_at_long_wavelengths": 2.5, "electronic_permittivity": 6.25, "refractive_index_at_589_nm": 2.61, "refractive_index_at_589_nm_by_polarisation": {"across c": 2.59, "along c": 2.66}, "birefringence_at_long_wavelengths": 0.152, "birefringence_at_589_nm": 0.074, "abbe_number": null, "onset_of_direct_absorption_at_1_per_μm_eV": 1.23, "onset_above_band_gap_eV": 0.22, "onset_of_direct_absorption_at_10_per_μm_eV": 3.18, "direct_absorption_at_589_nm_per_μm": 1.3, "efficiency_of_an_ideal_solar_cell_0.5_μm_thick_by_direct_absorption_percent": 21.4}, "measured": ["Measured on ZnIn2S4 (phase not stated): electronic permittivity 6 (in the basal plane, 300 K, uniaxial (non-spinel) modification, infrared).", "Measured on ZnIn2S4 (layered): electronic permittivity 6 (in the basal plane, 300 K, infrared).", "Measured on ZnIn2S4 (R3m): refractive index 2.5 (single crystal, at 480 nm, interference fringes at 10 micrometre wavelength)."], "ground_state": {"method": "r²SCAN+rVV10", "program": "dft", "energy_above_hull_meV_per_atom": 83, "magnetic_order": "none"}, "notes_on_the_results": {"notes": ["Every transition is moved up by 0.52 eV, which makes the least direct gap 1.05 eV, as in HSE06. The band gap in HSE06 is 1.00 eV, and without phonons nothing is absorbed between the two.", "The transition across r²SCAN+rVV10's least direct gap, at Γ, is weak: its Kane energy 2|p|²/m is 0.16 eV, as a mean over polarisations (0.24 across c and 0.00 along c). That is summed over the 2 transitions within about 0.03 eV of the lowest. The first transition at that point whose mean Kane energy is 1 eV or more lies 0.17 eV higher.", "Some polarisation reaches 1 per μm at 1.21 eV, and at 1.44 eV all of them do, a spread of 0.24 eV. By axis, it is first reached at 1.44 eV across c and 1.21 eV along c.", "Up to 8 eV, the mean ε₂, smoothed, has peaks of 0.75 at 1.4 eV, 7.9 at 5.7 eV, 11 at 6.5 eV and 9.5 at 7.2 eV.", "Light of 589 nm lies above the direct gap, so the index there is the real part of a complex one, which we haven't tested and which can change fast with the wavelength. The mean index rises by 0.1630 from 656 to 486 nm, for an Abbe number of 9.9, which doesn't count, since the crystal absorbs at or near those wavelengths.", "Sunlight (AM1.5G) offers 48.0 mA/cm² above the band gap of 1.00 eV, of which a film 500 nm thick on a mirror, with no reflection at its front, absorbs 33.0. With only the radiative loss of a perfect absorber with that gap, a film's efficiency would be 21.4%.", "The remaining notes are on the crystal's structure and ground state.", "The crystal's relaxation moved far from the starting structure.", "The crystal lies 83 meV per atom above another structure of this formula, one from the Materials Project in space group Fd-3m.", "At its size, the gap in r²SCAN+rVV10 is typically 20 to 40% too narrow, by our tests, and can be under half the real one."]}, "run_times": {"this_property": ["HSE06 single point with band energies (14 atoms, 98 k-points, bands at 1 k-point): 47 s on 16 vCPUs (AMD EPYC).", "r²SCAN+rVV10 single point with independent-particle optics, 2 runs (14 atoms, 144 k-points): 30 s (1 k-point for the optics, 21 empty bands) and 6.3 min (61 empty bands) on 4 vCPUs (AMD EPYC).", "Together these used 40 vCPU-minutes."]}}